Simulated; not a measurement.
{"formula": "VMnFeSi", "space_group": "F-43m", "property": "orbital make-up of the electronic states", "method": {"name": "r²SCAN, with Löwdin's projections of the states", "program": "our DFT code", "known_error": "In our tests on 61 crystals, our DFT code and VASP agreed within 0.05 eV on a centre and 1 point on a share nine times in ten, but another choice of orbitals often changes a share by 10 to 60% of itself, and typically moves a centre by 0.1 eV, or by 0.3 for an early metal's d and 0.7 for a metal's p."}, "notes": ["Our DFT code projects the states on free atoms' orbitals, made orthogonal by Löwdin's method, and our own script averages over energy, so counts and shares are approximate.", "A shell's centre is the mean energy of the middle 80% of its filled states, over all its element's atoms, and its marks are the means around their 10% and 90% points. Its count includes its share of the bonds, so a formally empty shell has one too.", "Energies are from the Fermi level, and states are counted down to −12 eV, or −17 for V 3d and Si 3p. A shell may have gaps between its marks, so its centre is a mean and needn't be a level. Weight in a distant band can pull a mark far out, and the centre too.", "Densities of states are of both spins, and are converged to about 5%, except beside narrow peaks and in dips. Those at the Fermi level are averaged over about 0.1 eV, so beside a steep edge they take in its tail.", "The rest of the states lies in shells that aren't named, such as most elements' outer s, or in no orbital, as between the atoms. Most metals' empty p shells aren't projected on, so their neighbours' counts and shares take in part of that weight."], "caution": "The crystal's structure or ground state is in some doubt; see the notes after the results.", "values": {"filled_shells": {"V 3d": {"electrons_per_atom": 3.9, "centre_eV": -2.81, "lower_mark_eV": -5.3, "upper_mark_eV": -1.6}, "Mn 3d": {"electrons_per_atom": 6.2, "centre_eV": -1.84, "lower_mark_eV": -4.4, "upper_mark_eV": -0.6}, "Fe 3d": {"electrons_per_atom": 7.1, "centre_eV": -2.17, "lower_mark_eV": -4.4, "upper_mark_eV": -0.7}, "Si 3p": {"electrons_per_atom": 3.1, "centre_eV": -4.7, "lower_mark_eV": -6.5, "upper_mark_eV": -2.3}}, "states_at_the_fermi_level_per_eV_per_atom": 0.065, "mean_states_per_eV_per_atom_in_ranges_from_the_fermi_level": {"−1.5 to 0 eV": 1.0, "−0.3 to 0 eV": 0.32, "0 to 0.3 eV": 0.045, "0 to 1.5 eV": 0.92}, "shares_at_the_fermi_level_percent": {"Mn 3d": 32, "Fe 3d": 32, "V 3d": 31, "Si 3p": 1, "the rest": 5}, "states_at_the_fermi_level_per_eV_per_atom_of_its_element": {"V 3d": 0.08, "Mn 3d": 0.083, "Fe 3d": 0.082, "Si 3p": 0.002}}, "structure": {"cell": {"a": 5.581}, "sites": [["V", "4a", 0, 0, 0], ["Mn", "4c", 0.25, 0.25, 0.25], ["Fe", "4d", 0.75, 0.75, 0.75], ["Si", "4b", 0.5, 0.5, 0.5]], "relaxed_in": "r²SCAN", "starting_structure": "a calculated one from the Open Quantum Materials Database"}, "ground_state": {"method": "r²SCAN", "program": "our DFT code", "energy_above_hull_meV_per_atom": 0, "magnetic_order": "none"}, "notes_on_the_results": {"notes": ["Within 1.5 eV of the Fermi level the density of states, per eV and atom and averaged over about 0.1 eV, is highest (2.87) at +1.20 eV. It stays above half of that from +0.93 to +1.38 eV. Within 1.5 eV of the Fermi level it is lowest (0.042) at +0.10 eV.", "The remaining notes are on the crystal's structure and ground state.", "The ground state's bands, in r²SCAN, touch or overlap only slightly, and that functional can close a real gap."]}, "run_times": {"this_property": ["Our DFT code, r²SCAN single point with density of states (4 atoms, 11×11×11 k-mesh, 20×20×20 k-mesh for the density of states): 15 s on 4 vCPUs (AMD EPYC)."]}}